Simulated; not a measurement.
{"formula": "PbNb2O6", "space_group": "R3", "property": "effective masses", "method": {"name": "r²SCAN without spin–orbit coupling or phonons, as the bare bands' conductivity masses, averaged over each edge's carriers at 300 K", "program": "The DFT code and BoltzTraP2 26.3.1"}, "notes": ["A carrier's mass is the harmonic mean over directions.", "The distance to the next band is the least at one k-point, among the states within 0.1 eV of the edge.", "Spin–orbit coupling on its heavy atoms can change the masses markedly.", "Coordinates of k are in the reciprocal axes of the conventional cell.", "The remaining notes are on the crystal's structure and ground state.", "The crystal's structure is within 0.1 Å of space group R-3.", "In a wide-gap oxide of Ti, V, Nb, Ta, Mo or W, the gap in r²SCAN is typically 0 to 15% below the measured edge of absorption, by our tests."], "caution": "Some of these results are doubtful; see the notes after them.", "structure": {"cell": {"a": 10.515, "c": 11.62}, "sites": [["Pb", "3a", 0, 0, 0], ["Pb", "3a", 0, 0, 0.3177], ["Pb", "3a", 0, 0, 0.6392], ["Nb", "9b", 0.0043, 0.6526, 0.838], ["Nb", "9b", 0.0186, 0.3377, 0.1352], ["O", "9b", 0.0017, 0.2806, 0.3173], ["O", "9b", 0.0283, 0.5143, 0.4545], ["O", "9b", 0.0546, 0.669, 0.9892], ["O", "9b", 0.0951, 0.1908, 0.1304], ["O", "9b", 0.1808, 0.362, 0.5184], ["O", "9b", 0.1917, 0.0962, 0.5099]], "relaxed_in": "r²SCAN", "starting_structure": "a calculated one from the Materials Project"}, "values": {"electron_mass_mₑ": 15, "electron_masses_by_direction_mₑ": {"in the ab plane": 11, "along c": 40}, "electron_density_of_states_mass_mₑ": 15, "effective_density_of_conduction_states_at_300_K_per_cm3": 1.5e+21, "conduction_bottom_at": "zone-boundary point k = (0.5, 0.5, 0)", "distance_to_the_next_conduction_band_eV": 0.28, "hole_mass_mₑ": 2.3, "hole_masses_by_direction_mₑ": {"in the ab plane": 14, "along c": 0.88}, "hole_density_of_states_mass_mₑ": 9.5, "effective_density_of_valence_states_at_300_K_per_cm3": 7.3e+20, "valence_top_at": "zone-boundary point k = (0.5, 0, 0.5)", "distance_to_the_next_valence_band_eV": 0.21}, "ground_state": {"method": "r²SCAN", "program": "dft", "energy_above_hull_meV_per_atom": 0, "magnetic_order": "none"}, "notes_on_the_results": {"notes": ["HSE06 puts the valence top near k = (0.32, 0.34, 0.49), so the holes' masses may differ from these."], "on_the_method": {"known_error": "We have no test on bands as narrow as its electrons', whose masses depend strongly on the functional, and whose real carriers often hop as small polarons, while in our tests the holes' masses of nine semiconductors were 13% off HSE06's."}}, "run_times": {"this_property": ["r²SCAN single point with band energies, 5 runs (27 atoms, 32 k-points): from 17 s (bands at 32 k-points) to 90 s (bands at 320 k-points) on 16 vCPUs (AMD EPYC), summing to 5.8 min.", "r²SCAN single point with band energies (27 atoms, 32 k-points, bands at 1 k-point): 17 s on 4 vCPUs (AMD EPYC).", "BoltzTraP2, band interpolation and Boltzmann transport (27 atoms, 7 bands, 487 irreducible k-points): 6 s on 4 vCPUs (Intel Xeon).", "Together these used 94 vCPU-minutes."]}}